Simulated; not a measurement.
{"material": "Cu(001) on B-ended HfB₂(0001) (aluminium diboride structure)", "family": "metal films on borides", "design": {"metal": "Cu(001)", "substrate": "HfB2(0001):B"}, "interface": "Cu(001) on B-ended HfB₂(0001) (aluminium diboride structure)", "metal_structure": "fcc", "model": "A clean film on a clean face, at 0 K. It is strained to a common cell with at least six of its atoms to a layer, and never to a smaller one or a multiple of that, even where the two lattices match, so it usually meets the face at many different sites. The work of adhesion is the work to part them, or twice the metal's surface energy if that is less. The contact angle follows from it by the Young–Dupré equation.", "method": "r²SCAN+rVV10 with PAW at 450 eV, in the DFT code. The learned potential PET-MAD searched for the face's reconstruction and the film's placing, and DFT relaxed the lowest that it found, with the ceramic's lower half held and the film's outer layers rigid. There is no dipole correction. Each material's crystal and surface energy, and an insulator's band edges, were calculated once beforehand, and aren't among this design's timed runs.", "check_against_measurements": {"summary": "The work of adhesion was compared with published wetting, mostly read at second hand (Samsonov 1973, Passerone 2006 and 2007, and others). Nearly all is of liquid drops, whose works were divided by 0.78, the median ratio of the liquids' measured tensions to the calculated surface energies. On 18 pairs, changes were 1.21 J/m² off, against 1.36 for predicting none. All 18 were calculated to wet fully, though 13 were measured at over 90°, perhaps on oxidised faces. Each value is then twice the metal's surface energy, whatever the substrate. With one disputed pair, Cu on TiB₂, the method is no better than predicting no change. The height is unchecked. Those pairs are all on TiB₂, ZrB₂ and HfB₂, so the other borides are unchecked, as are films of Sb, Bi and compounds.", "properties": {"work of adhesion": {"bar": "missed, with an error in a change of 1.21 J/m² where at most 0.45 was allowed, and 55% of signs right where 80% were needed", "least_change_taken_as_resolved": "1.3 J/m²"}}}, "known_limit": "The work to part is the strained film's, while the metal's surface energy is the unstrained one. The contact angle, the cap on the work of adhesion and any interface energy therefore mix the two, and may be biased where the strain changes the film's area by over 5%, as it does in this cell. The size of that bias wasn't calculated.", "work_of_adhesion_J_per_m2": 4.04, "work_to_part_J_per_m2": 4.07, "work_to_part_before_sides_relax_J_per_m2": 4.32, "work_to_part_by_PET_MAD_J_per_m2": 3.33, "contact_angle_degrees": 0, "metal_surface_energy_J_per_m2": 2.02, "ceramic_surface_energy_mean_of_both_faces_J_per_m2": 4.41, "first_layer_above_highest_ceramic_atom_angstrom": 1.81, "first_layer_to_nearest_ceramic_atom": {"Cu–Hf": {"least_angstrom": 3.17, "mean_angstrom": 3.74}, "Cu–B": {"least_angstrom": 2.05, "mean_angstrom": 2.11}}, "area_angstrom2": 93.5, "film_principal_strains": [-0.0245, -0.0555], "angle_as_laid_between_film_shortest_in_plane_bond_and_face_shortest_repeat_degrees": 4.0, "k_mesh": [5, 2, 1], "structure_relaxed_by_PET_MAD": {"cell_angstrom": [[0.0, 5.425, 0.0], [-17.228, -2.713, 0.0], [0.0, 0.0, 27.066]], "elements": ["Hf", "Hf", "Hf", "Hf", "Hf", "Hf", "Hf", "Hf", "Hf", "Hf", "Hf", "B", "B", "B", "B", "B", "B", "B", "B", "B", "B", "B", "B", "B", "B", "B", "B", "B", "B", "B", "B", "B", "B", "Hf", "Hf", "Hf", "Hf", "Hf", "Hf", "Hf", "Hf", "Hf", "Hf", "Hf", "B", "B", "B", "B", "B", "B", "B", "B", "B", "B", "B", "B", "B", "B", "B", "B", "B", "B", "B", "B", "B", "B", "Hf", "Hf", "Hf", "Hf", "Hf", "Hf", "Hf", "Hf", "Hf", "Hf", "Hf", "B", "B", "B", "B", "B", "B", "B", "B", "B", "B", "B", "B", "B", "B", "B", "B", "B", "B", "B", "B", "B", "B", "Cu", "Cu", "Cu", "Cu", "Cu", "Cu", "Cu", "Cu", "Cu", "Cu", "Cu", "Cu", "Cu", "Cu", "Cu", "Cu", "Cu", "Cu", "Cu", "Cu", "Cu", "Cu", "Cu", "Cu", "Cu", "Cu", "Cu", "Cu", "Cu", "Cu", "Cu", "Cu", "Cu", "Cu", "Cu", "Cu", "Cu", "Cu", "Cu", "Cu", "Cu", "Cu", "Cu", "Cu", "Cu", "Cu", "Cu", "Cu", "Cu", "Cu", "Cu", "Cu", "Cu", "Cu", "Cu", "Cu", "Cu", "Cu", "Cu", "Cu", "Cu", "Cu", "Cu", "Cu"], "positions_angstrom": [[-15.662, 0.0, 5.5], [-12.529, 0.0, 5.5], [-14.095, 2.713, 5.5], [-9.397, 0.0, 5.5], [-10.963, 2.713, 5.5], [-6.264, 0.0, 5.5], [-7.831, 2.713, 5.5], [-3.132, 0.0, 5.5], [-4.698, 2.713, 5.5], [-17.228, -2.713, 5.5], [-1.566, 2.713, 5.5], [-15.661, 1.808, 7.176], [-12.529, 1.808, 7.176], [-14.095, -0.904, 7.176], [-9.396, 1.808, 7.176], [-10.962, -0.904, 7.176], [-6.264, 1.808, 7.176], [-7.83, -0.904, 7.176], [-3.132, 1.808, 7.176], [-4.698, 4.521, 7.176], [-17.227, -0.904, 7.176], [-1.566, 4.521, 7.176], [-14.096, 0.905, 7.176], [-10.964, 0.905, 7.176], [-12.53, -1.808, 7.176], [-7.831, 0.905, 7.176], [-9.398, 3.617, 7.176], [-4.699, 0.905, 7.176], [-6.265, 3.617, 7.176], [-1.567, 0.905, 7.176], [-3.133, 3.617, 7.176], [-15.662, -1.808, 7.176], [-0.0, 3.617, 7.176], [-15.662, 0.0, 8.914], [-12.529, 0.0, 8.914], [-14.096, 2.713, 8.914], [-9.397, -0.0, 8.914], [-10.963, 2.713, 8.914], [-6.265, 0.0, 8.914], [-7.831, 2.713, 8.914], [-3.132, 0.0, 8.914], [-4.698, 2.713, 8.914], [0.0, 0.0, 8.914], [-1.566, 2.713, 8.914], [-15.66, 1.809, 10.659], [-12.53, 1.805, 10.662], [-14.093, -0.906, 10.659], [-9.396, 1.804, 10.66], [-10.965, -0.908, 10.662], [-6.265, 1.809, 10.66], [-7.828, -0.908, 10.662], [-3.127, 1.81, 10.653], [-4.698, 4.524, 10.657], [0.002, 1.81, 10.656], [-1.561, 4.524, 10.656], [-14.093, 0.905, 10.657], [-10.963, 0.9, 10.656], [-12.531, -1.811, 10.657], [-7.831, 0.902, 10.659], [-9.395, 3.613, 10.658], [-4.695, 0.905, 10.659], [-6.265, 3.619, 10.658], [-1.562, 0.908, 10.662], [-3.127, 3.62, 10.661], [-15.659, -1.808, 10.66], [0.002, 3.62, 10.658], [-15.658, 0.005, 12.382], [-12.529, -0.004, 12.41], [-14.099, 2.712, 12.409], [-9.398, -0.012, 12.391], [-10.967, 2.706, 12.387], [-6.262, 0.012, 12.403], [-7.832, 2.705, 12.409], [-3.124, 0.007, 12.392], [-4.691, 2.722, 12.378], [0.008, 0.011, 12.396], [-1.56, 2.723, 12.41], [-15.663, 1.809, 14.096], [-12.522, 1.816, 14.149], [-14.103, -0.906, 14.076], [-9.431, 1.772, 14.079], [-10.963, -0.932, 14.144], [-6.244, 1.837, 14.132], [-7.831, -0.924, 14.091], [-3.119, 1.816, 14.015], [-4.7, 4.54, 14.05], [-17.208, -0.879, 14.07], [-1.548, 4.535, 14.072], [-14.113, 0.89, 14.083], [-10.969, 0.886, 14.03], [-12.537, -1.812, 14.053], [-7.843, 0.89, 14.121], [-9.398, 3.578, 14.079], [-4.665, 0.928, 14.082], [-6.248, 3.632, 14.024], [-1.549, 0.915, 14.138], [-3.139, 3.625, 14.158], [-15.659, -1.795, 14.133], [0.029, 3.637, 14.067], [-3.383, 7.321, 16.049], [-2.065, 5.223, 16.009], [-1.265, 8.338, 15.668], [-5.511, 6.31, 16.007], [-4.231, 4.204, 16.047], [-7.657, 5.285, 16.047], [-6.378, 8.6, 16.035], [-10.662, 6.569, 16.054], [-9.804, 4.254, 16.027], [-8.527, 7.576, 15.936], [-12.781, 5.525, 15.673], [-11.965, 3.233, 16.018], [-14.963, 4.535, 16.032], [-14.15, 7.629, 15.807], [-17.143, 3.568, 15.953], [-16.328, 6.639, 16.051], [-2.688, 8.974, 17.866], [-1.621, 6.802, 17.854], [-0.563, 4.583, 17.903], [-4.865, 7.967, 17.929], [-3.778, 5.758, 17.918], [-7.026, 6.948, 17.889], [-5.942, 4.748, 17.908], [-10.258, 8.132, 17.917], [-9.176, 5.924, 17.919], [-8.1, 3.71, 17.894], [-12.417, 7.094, 17.854], [-11.349, 4.916, 17.863], [-14.55, 6.109, 17.866], [-13.479, 3.888, 17.886], [-16.706, 5.083, 17.902], [-15.627, 2.874, 17.857], [-3.251, 7.372, 19.786], [-2.174, 5.168, 19.786], [-1.098, 8.389, 19.786], [-5.404, 6.354, 19.786], [-4.328, 4.15, 19.786], [-7.558, 5.337, 19.786], [-6.481, 8.558, 19.786], [-10.788, 6.524, 19.786], [-9.711, 4.32, 19.786], [-8.635, 7.541, 19.786], [-12.942, 5.507, 19.786], [-11.865, 3.303, 19.786], [-15.095, 4.489, 19.786], [-14.018, 7.711, 19.786], [-17.249, 3.472, 19.786], [-16.172, 6.694, 19.786], [-2.713, 8.982, 21.566], [-1.636, 6.778, 21.566], [-0.559, 4.574, 21.566], [-4.866, 7.965, 21.566], [-3.789, 5.761, 21.566], [-7.02, 6.948, 21.566], [-5.943, 4.744, 21.566], [-10.25, 8.135, 21.566], [-9.173, 5.931, 21.566], [-8.096, 3.727, 21.566], [-12.403, 7.117, 21.566], [-11.326, 4.913, 21.566], [-14.557, 6.1, 21.566], [-13.48, 3.896, 21.566], [-16.71, 5.083, 21.566], [-15.634, 2.879, 21.566]]}, "structure_relaxed_by_DFT": {"cell_angstrom": [[0.0, 5.425, 0.0], [-17.228, -2.713, 0.0], [0.0, 0.0, 27.066]], "elements": ["Hf", "Hf", "Hf", "Hf", "Hf", "Hf", "Hf", "Hf", "Hf", "Hf", "Hf", "B", "B", "B", "B", "B", "B", "B", "B", "B", "B", "B", "B", "B", "B", "B", "B", "B", "B", "B", "B", "B", "B", "Hf", "Hf", "Hf", "Hf", "Hf", "Hf", "Hf", "Hf", "Hf", "Hf", "Hf", "B", "B", "B", "B", "B", "B", "B", "B", "B", "B", "B", "B", "B", "B", "B", "B", "B", "B", "B", "B", "B", "B", "Hf", "Hf", "Hf", "Hf", "Hf", "Hf", "Hf", "Hf", "Hf", "Hf", "Hf", "B", "B", "B", "B", "B", "B", "B", "B", "B", "B", "B", "B", "B", "B", "B", "B", "B", "B", "B", "B", "B", "B", "Cu", "Cu", "Cu", "Cu", "Cu", "Cu", "Cu", "Cu", "Cu", "Cu", "Cu", "Cu", "Cu", "Cu", "Cu", "Cu", "Cu", "Cu", "Cu", "Cu", "Cu", "Cu", "Cu", "Cu", "Cu", "Cu", "Cu", "Cu", "Cu", "Cu", "Cu", "Cu", "Cu", "Cu", "Cu", "Cu", "Cu", "Cu", "Cu", "Cu", "Cu", "Cu", "Cu", "Cu", "Cu", "Cu", "Cu", "Cu", "Cu", "Cu", "Cu", "Cu", "Cu", "Cu", "Cu", "Cu", "Cu", "Cu", "Cu", "Cu", "Cu", "Cu", "Cu", "Cu"], "positions_angstrom": [[-15.662, 0.0, 5.5], [-12.529, 0.0, 5.5], [-14.095, 2.713, 5.5], [-9.397, 0.0, 5.5], [-10.963, 2.713, 5.5], [-6.264, 0.0, 5.5], [-7.831, 2.713, 5.5], [-3.132, 0.0, 5.5], [-4.698, 2.713, 5.5], [-17.228, -2.713, 5.5], [-1.566, 2.713, 5.5], [-15.661, 1.808, 7.176], [-12.529, 1.808, 7.176], [-14.095, -0.904, 7.176], [-9.396, 1.808, 7.176], [-10.962, -0.904, 7.176], [-6.264, 1.808, 7.176], [-7.83, -0.904, 7.176], [-3.132, 1.808, 7.176], [-4.698, 4.521, 7.176], [-17.227, -0.904, 7.176], [-1.566, 4.521, 7.176], [-14.096, 0.905, 7.176], [-10.964, 0.905, 7.176], [-12.53, -1.808, 7.176], [-7.831, 0.905, 7.176], [-9.398, 3.617, 7.176], [-4.699, 0.905, 7.176], [-6.265, 3.617, 7.176], [-1.567, 0.905, 7.176], [-3.133, 3.617, 7.176], [-15.662, -1.808, 7.176], [-0.0, 3.617, 7.176], [-15.662, 0.0, 8.914], [-12.529, 0.0, 8.914], [-14.096, 2.713, 8.914], [-9.397, 0.0, 8.914], [-10.963, 2.713, 8.914], [-6.265, 0.0, 8.914], [-7.831, 2.713, 8.914], [-3.132, 0.0, 8.914], [-4.698, 2.713, 8.914], [0.0, 0.0, 8.914], [-1.566, 2.713, 8.914], [-15.661, 1.812, 10.644], [-12.532, 1.808, 10.647], [-14.094, -0.903, 10.644], [-9.399, 1.807, 10.65], [-10.966, -0.906, 10.649], [-6.267, 1.811, 10.654], [-7.831, -0.905, 10.655], [-3.13, 1.813, 10.646], [-4.699, 4.526, 10.649], [-0.0, 1.813, 10.644], [-1.563, 4.526, 10.646], [-14.096, 0.906, 10.643], [-10.965, 0.903, 10.645], [-12.533, -1.808, 10.645], [-7.833, 0.904, 10.654], [-9.398, 3.615, 10.65], [-4.697, 0.908, 10.65], [-6.266, 3.62, 10.652], [-1.565, 0.91, 10.65], [-3.129, 3.623, 10.651], [-15.661, -1.805, 10.645], [-0.001, 3.622, 10.645], [-15.661, 0.008, 12.36], [-12.532, 0.0, 12.386], [-14.104, 2.717, 12.383], [-9.406, -0.008, 12.374], [-10.973, 2.706, 12.371], [-6.262, 0.011, 12.392], [-7.839, 2.707, 12.399], [-3.127, 0.012, 12.381], [-4.693, 2.724, 12.363], [0.009, 0.011, 12.377], [-1.562, 2.725, 12.391], [-15.664, 1.813, 14.089], [-12.542, 1.825, 14.109], [-14.109, -0.898, 14.042], [-9.438, 1.776, 14.072], [-10.97, -0.928, 14.116], [-6.249, 1.839, 14.121], [-7.84, -0.911, 14.07], [-3.119, 1.825, 14.024], [-4.702, 4.542, 14.056], [-17.205, -0.877, 14.05], [-1.549, 4.543, 14.053], [-14.118, 0.898, 14.058], [-10.982, 0.894, 14.04], [-12.545, -1.809, 14.041], [-7.848, 0.887, 14.108], [-9.408, 3.59, 14.07], [-4.672, 0.936, 14.078], [-6.259, 3.631, 14.025], [-1.543, 0.915, 14.111], [-3.139, 3.635, 14.13], [-15.658, -1.787, 14.11], [0.026, 3.642, 14.044], [-3.416, 7.289, 16.056], [-2.03, 5.218, 15.994], [-1.328, 8.289, 15.564], [-5.54, 6.273, 15.983], [-4.199, 4.209, 16.042], [-7.69, 5.27, 16.036], [-6.337, 8.605, 16.036], [-10.614, 6.582, 16.062], [-9.833, 4.24, 16.017], [-8.48, 7.61, 15.886], [-12.695, 5.506, 15.551], [-11.99, 3.2, 16.001], [-14.914, 4.546, 16.006], [-14.174, 7.584, 15.808], [-17.104, 3.568, 15.918], [-16.371, 6.602, 16.032], [-2.678, 8.963, 17.842], [-1.618, 6.794, 17.829], [-0.557, 4.575, 17.892], [-4.862, 7.958, 17.922], [-3.777, 5.747, 17.911], [-7.025, 6.944, 17.863], [-5.943, 4.74, 17.896], [-10.261, 8.131, 17.909], [-9.172, 5.924, 17.914], [-8.104, 3.705, 17.876], [-12.423, 7.078, 17.824], [-11.349, 4.913, 17.839], [-14.554, 6.097, 17.855], [-13.472, 3.881, 17.873], [-16.707, 5.067, 17.886], [-15.621, 2.866, 17.828], [-3.25, 7.366, 19.762], [-2.173, 5.162, 19.762], [-1.096, 8.383, 19.762], [-5.403, 6.348, 19.762], [-4.327, 4.144, 19.762], [-7.557, 5.331, 19.762], [-6.48, 8.553, 19.762], [-10.787, 6.518, 19.762], [-9.71, 4.314, 19.762], [-8.634, 7.535, 19.762], [-12.941, 5.501, 19.762], [-11.864, 3.297, 19.762], [-15.094, 4.484, 19.762], [-14.017, 7.705, 19.762], [-17.248, 3.466, 19.762], [-16.171, 6.688, 19.762], [-2.712, 8.976, 21.543], [-1.635, 6.772, 21.543], [-0.558, 4.568, 21.543], [-4.865, 7.959, 21.543], [-3.788, 5.755, 21.543], [-7.018, 6.942, 21.543], [-5.942, 4.738, 21.543], [-10.249, 8.129, 21.543], [-9.172, 5.925, 21.543], [-8.095, 3.721, 21.543], [-12.402, 7.112, 21.543], [-11.326, 4.908, 21.543], [-14.556, 6.094, 21.543], [-13.479, 3.89, 21.543], [-16.709, 5.077, 21.543], [-15.632, 2.873, 21.543]]}, "work_of_adhesion_is_capped": "The calculated work to part is larger than the metal's own work of cohesion, so the work of adhesion is the latter. The work to part is the interface's, and a margin of under about 0.1 J/m² doesn't settle which would break first.", "run_times": ["search of a film's placings with PET-MAD (163 atoms): 95 s on 16 vCPUs (AMD EPYC).", "r²SCAN+rVV10 relaxation of a slab, 5 runs (64 to 163 atoms): 50 to 747 s each on 16 vCPUs (AMD EPYC, Intel Xeon)."]}